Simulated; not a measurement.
{"material": "Cu(111) on C-ended W₂C(110) (ζ-Fe₂N structure)", "family": "metal films on conducting carbides and nitrides", "design": {"metal": "Cu(111)", "substrate": "W2C(110):C"}, "interface": "Cu(111) on C-ended W₂C(110) (ζ-Fe₂N structure)", "metal_structure": "fcc", "model": "A clean film on a clean face, at 0 K. It is strained to a common cell with at least six of its atoms to a layer, and never to a smaller one or a multiple of that, even where the two lattices match, so it usually meets the face at many different sites. The work of adhesion is the work to part them, or twice the metal's surface energy if that is less. The contact angle follows from it by the Young–Dupré equation.", "method": "r²SCAN+rVV10 with PAW at 450 eV, in the DFT code. The learned potential PET-MAD searched for the face's reconstruction and the film's placing, and DFT relaxed the lowest that it found, with the ceramic's lower half held and the film's outer layers rigid. There is no dipole correction. Each material's crystal and surface energy, and an insulator's band edges, were calculated once beforehand, and aren't among this design's timed runs.", "check_against_measurements": {"summary": "The work of adhesion was compared with published wetting, mostly read at second hand (Samsonov 1980, Xiao 1996, Nicholas 1998, Frage 2002, and others). Nearly all is of liquid drops, whose works were divided by 0.78, the median ratio of the liquids' measured tensions to the calculated surface energies. Only six pairs on these crystals were scored, too few for a verdict. Changes between Ag, Cu, Co and Ni on TiN were 0.89 J/m² off, against 1.68 for predicting none. The one change of substrate was 2.7 J/m² off, against a single doubtful angle for Co on ZrN, so the least change is supported only for a change of metal. On TiN and TiC, Ag, Cu, Co and Sn came out 0.5 to 1.2 J/m² too high. Pairs that reacted in the laboratory or were disputed were left out, though some are allowed here, such as Co on TiC. The angle was not scored, and the height is unchecked. Those six are all on the rock salt structure. Two that were found later, Cu on Mo₂C and Ag on Ti₂SnC, were missed by 0.1 and 0.2 J/m². The second was calculated to wet fully, so its value is just twice silver's surface energy. The other structures are unchecked, as are films of Sb, Bi and compounds.", "properties": {"work of adhesion": {"bar": "missed, with an error in a change of 1.30 J/m² where at most 0.45 was allowed, on 4 independent changes where 8 were needed", "least_change_taken_as_resolved": "1.5 J/m²"}}}, "warnings": ["This face's ending names its highest atoms, or an ionic crystal's highest cation, which needn't make up its whole outer plane."], "work_of_adhesion_J_per_m2": 2.86, "work_to_part_J_per_m2": 2.86, "work_to_part_before_sides_relax_J_per_m2": 3.19, "work_to_part_by_PET_MAD_J_per_m2": 2.28, "given_back_as_sides_relax_J_per_m2": {"film": 0.18, "ceramic": 0.15}, "contact_angle_degrees": 57, "metal_surface_energy_J_per_m2": 1.85, "ceramic_surface_energy_mean_of_both_faces_J_per_m2": 3.34, "first_layer_above_highest_ceramic_atom_angstrom": 1.71, "first_layer_to_nearest_ceramic_atom": {"Cu–W": {"least_angstrom": 2.46, "mean_angstrom": 2.67, "film_atoms": 14, "film_atoms_near_the_least": 12, "near_means_within_angstrom": 0.35}, "Cu–C": {"least_angstrom": 2.07, "mean_angstrom": 2.41, "film_atoms": 14, "film_atoms_near_the_least": 8, "near_means_within_angstrom": 0.35}}, "in_the_top_angstrom_of_a_cell_of_the_bare_face": "4 C and 2 W", "area_angstrom2": 79.8, "film_principal_strains": [0.0642, -0.0246], "angle_as_laid_between_film_shortest_in_plane_bond_and_face_shortest_repeat_degrees": 0.0, "k_mesh": [5, 2, 1], "crystals": ["W₂C is indexed in Pbcn, with a = 4.710 Å, b = 6.064 Å, c = 5.195 Å, as DFT relaxed it. It started from the Materials Project's entry mp-2034, which PET-MAD relaxed first."], "structure_relaxed_by_PET_MAD": {"cell_angstrom": [[0.0, -5.195, 0.0], [15.358, 0.0, 0.0], [0.0, 0.0, 29.247]], "elements": ["W", "W", "W", "W", "C", "C", "C", "C", "C", "C", "C", "C", "W", "W", "W", "W", "W", "W", "W", "W", "W", "W", "W", "W", "W", "W", "W", "W", "C", "C", "C", "C", "C", "C", "C", "C", "W", "W", "W", "W", "W", "W", "W", "W", "W", "W", "W", "W", "W", "W", "W", "W", "C", "C", "C", "C", "C", "C", "C", "C", "W", "W", "W", "W", "W", "W", "W", "W", "W", "W", "W", "W", "Cu", "Cu", "Cu", "Cu", "Cu", "Cu", "Cu", "Cu", "Cu", "Cu", "Cu", "Cu", "Cu", "Cu", "Cu", "Cu", "Cu", "Cu", "Cu", "Cu", "Cu", "Cu", "Cu", "Cu", "Cu", "Cu", "Cu", "Cu", "Cu", "Cu", "Cu", "Cu", "Cu", "Cu", "Cu", "Cu", "Cu", "Cu", "Cu", "Cu", "Cu", "Cu", "Cu", "Cu", "Cu", "Cu", "Cu", "Cu", "Cu", "Cu", "Cu", "Cu", "Cu", "Cu", "Cu", "Cu"], "positions_angstrom": [[10.594, -2.078, 15.477], [2.93, -2.105, 15.502], [14.44, -0.471, 15.518], [6.764, -0.53, 15.496], [8.693, -1.275, 15.806], [1.025, -1.271, 15.785], [12.535, -1.304, 15.788], [4.866, -1.349, 15.86], [11.346, -3.895, 14.832], [3.664, -3.928, 14.871], [15.188, -3.863, 14.855], [7.492, -3.892, 14.864], [9.418, -4.721, 14.744], [1.736, -4.738, 14.686], [13.259, -3.041, 14.734], [5.575, -3.061, 14.662], [12.054, -0.385, 13.873], [4.389, -0.409, 13.89], [8.224, -2.217, 13.876], [0.532, -2.192, 13.875], [10.899, -3.014, 12.889], [3.219, -3.015, 12.905], [14.726, -4.776, 12.909], [7.069, -4.787, 12.899], [9.702, -0.403, 12.028], [2.023, -0.402, 12.035], [13.54, -2.192, 12.031], [5.865, -2.197, 12.034], [11.635, -1.275, 11.979], [3.956, -1.28, 11.985], [7.8, -1.322, 11.98], [0.114, -1.312, 11.981], [14.307, -3.893, 11.039], [6.626, -3.897, 11.038], [10.467, -3.9, 11.032], [2.788, -3.897, 11.037], [12.386, -4.763, 11.029], [4.704, -4.765, 11.038], [8.543, -3.031, 11.03], [0.864, -3.028, 11.031], [15.056, -0.422, 10.085], [7.377, -0.422, 10.085], [11.216, -2.176, 10.085], [3.537, -2.176, 10.085], [13.761, -3.032, 9.182], [6.082, -3.032, 9.182], [9.921, -4.761, 9.183], [2.242, -4.761, 9.183], [12.62, -0.327, 8.243], [4.942, -0.327, 8.243], [8.781, -2.272, 8.242], [1.103, -2.272, 8.242], [14.537, -1.285, 8.284], [6.859, -1.285, 8.284], [10.698, -1.313, 8.284], [3.019, -1.313, 8.284], [10.879, -4.058, 5.502], [3.2, -4.058, 5.502], [14.718, -3.735, 5.5], [7.039, -3.735, 5.5], [0.01, -4.768, 7.279], [7.689, -4.768, 7.279], [11.529, -3.025, 7.279], [3.85, -3.025, 7.279], [10.107, -0.471, 6.526], [2.428, -0.471, 6.526], [13.947, -2.126, 6.526], [6.268, -2.126, 6.526], [9.094, -3.071, 5.757], [1.415, -3.071, 5.757], [12.934, -4.722, 5.756], [5.256, -4.722, 5.756], [3.316, -3.963, 17.56], [3.418, -6.552, 17.833], [5.472, -5.335, 17.658], [7.712, -4.325, 17.636], [5.529, -7.958, 17.442], [7.809, -7.0, 17.63], [9.903, -5.832, 17.577], [12.233, -4.984, 17.334], [9.978, -8.563, 17.667], [12.244, -7.536, 17.558], [14.395, -6.456, 17.892], [1.188, -5.228, 17.47], [14.382, -9.02, 17.599], [1.189, -7.775, 17.526], [1.91, -3.857, 19.586], [1.883, -6.439, 19.682], [4.097, -5.264, 19.724], [6.285, -4.125, 19.628], [4.135, -7.935, 19.681], [6.303, -6.759, 19.619], [8.503, -5.65, 19.671], [10.736, -4.612, 19.619], [8.5, -8.263, 19.67], [10.697, -7.173, 19.613], [12.854, -6.066, 19.687], [15.11, -4.994, 19.686], [12.89, -8.688, 19.61], [15.125, -7.679, 19.723], [0.452, -3.627, 21.691], [0.452, -6.225, 21.691], [2.646, -5.112, 21.691], [4.84, -3.998, 21.691], [2.646, -7.709, 21.691], [4.84, -6.596, 21.691], [7.033, -5.483, 21.691], [9.227, -4.369, 21.691], [7.033, -8.08, 21.691], [9.227, -6.967, 21.691], [11.421, -5.854, 21.691], [13.615, -4.74, 21.691], [11.421, -8.451, 21.691], [13.615, -7.338, 21.691], [3.377, -3.875, 23.747], [3.377, -6.472, 23.747], [5.571, -5.359, 23.747], [7.765, -4.246, 23.747], [5.571, -7.956, 23.747], [7.765, -6.843, 23.747], [9.959, -5.73, 23.747], [12.153, -4.617, 23.747], [9.959, -8.328, 23.747], [12.153, -7.214, 23.747], [14.347, -6.101, 23.747], [1.183, -4.988, 23.747], [14.347, -8.699, 23.747], [1.183, -7.585, 23.747]]}, "structure_relaxed_by_DFT": {"cell_angstrom": [[0.0, -5.195, 0.0], [15.358, 0.0, 0.0], [0.0, 0.0, 29.247]], "elements": ["W", "W", "W", "W", "C", "C", "C", "C", "C", "C", "C", "C", "W", "W", "W", "W", "W", "W", "W", "W", "W", "W", "W", "W", "W", "W", "W", "W", "C", "C", "C", "C", "C", "C", "C", "C", "W", "W", "W", "W", "W", "W", "W", "W", "W", "W", "W", "W", "W", "W", "W", "W", "C", "C", "C", "C", "C", "C", "C", "C", "W", "W", "W", "W", "W", "W", "W", "W", "W", "W", "W", "W", "Cu", "Cu", "Cu", "Cu", "Cu", "Cu", "Cu", "Cu", "Cu", "Cu", "Cu", "Cu", "Cu", "Cu", "Cu", "Cu", "Cu", "Cu", "Cu", "Cu", "Cu", "Cu", "Cu", "Cu", "Cu", "Cu", "Cu", "Cu", "Cu", "Cu", "Cu", "Cu", "Cu", "Cu", "Cu", "Cu", "Cu", "Cu", "Cu", "Cu", "Cu", "Cu", "Cu", "Cu", "Cu", "Cu", "Cu", "Cu", "Cu", "Cu", "Cu", "Cu", "Cu", "Cu", "Cu", "Cu"], "positions_angstrom": [[10.644, -2.082, 15.471], [2.993, -2.124, 15.51], [14.504, -0.476, 15.522], [6.815, -0.53, 15.504], [8.729, -1.289, 15.794], [1.081, -1.278, 15.769], [12.59, -1.311, 15.772], [4.912, -1.353, 15.842], [11.385, -3.896, 14.806], [3.692, -3.936, 14.838], [15.219, -3.869, 14.827], [7.52, -3.898, 14.847], [9.44, -4.744, 14.726], [1.75, -4.764, 14.636], [13.278, -3.023, 14.68], [5.589, -3.051, 14.613], [12.097, -0.384, 13.83], [4.428, -0.41, 13.846], [8.267, -2.23, 13.845], [0.583, -2.204, 13.83], [10.939, -3.027, 12.876], [3.256, -3.036, 12.885], [14.774, -4.772, 12.888], [7.114, -4.773, 12.887], [9.72, -0.411, 12.009], [2.041, -0.417, 12.006], [13.557, -2.192, 12.013], [5.88, -2.184, 12.0], [11.645, -1.279, 11.957], [3.967, -1.286, 11.959], [7.811, -1.324, 11.962], [0.125, -1.319, 11.953], [14.315, -3.896, 11.028], [6.636, -3.899, 11.03], [10.476, -3.902, 11.024], [2.798, -3.901, 11.025], [12.392, -4.758, 11.025], [4.713, -4.76, 11.027], [8.552, -3.039, 11.03], [0.872, -3.042, 11.027], [15.056, -0.422, 10.085], [7.377, -0.422, 10.085], [11.216, -2.176, 10.085], [3.537, -2.176, 10.085], [13.761, -3.032, 9.182], [6.082, -3.032, 9.182], [9.921, -4.761, 9.183], [2.242, -4.761, 9.183], [12.62, -0.327, 8.243], [4.942, -0.327, 8.243], [8.781, -2.272, 8.242], [1.103, -2.272, 8.242], [14.537, -1.285, 8.284], [6.859, -1.285, 8.284], [10.698, -1.313, 8.284], [3.019, -1.313, 8.284], [10.879, -4.058, 5.502], [3.2, -4.058, 5.502], [14.718, -3.735, 5.5], [7.039, -3.735, 5.5], [0.01, -4.768, 7.279], [7.689, -4.768, 7.279], [11.529, -3.025, 7.279], [3.85, -3.025, 7.279], [10.107, -0.471, 6.526], [2.428, -0.471, 6.526], [13.947, -2.126, 6.526], [6.268, -2.126, 6.526], [9.094, -3.071, 5.757], [1.415, -3.071, 5.757], [12.934, -4.722, 5.756], [5.256, -4.722, 5.756], [3.31, -3.959, 17.51], [3.405, -6.548, 17.816], [5.469, -5.336, 17.624], [7.71, -4.334, 17.599], [5.536, -7.969, 17.381], [7.814, -7.019, 17.6], [9.901, -5.84, 17.528], [12.202, -4.961, 17.256], [9.976, -8.577, 17.612], [12.239, -7.522, 17.543], [14.387, -6.425, 17.86], [1.182, -5.197, 17.436], [14.356, -8.997, 17.53], [1.174, -7.758, 17.476], [1.909, -3.833, 19.547], [1.872, -6.413, 19.63], [4.094, -5.255, 19.67], [6.28, -4.108, 19.578], [4.141, -7.929, 19.623], [6.299, -6.749, 19.566], [8.505, -5.642, 19.614], [10.734, -4.605, 19.57], [8.502, -8.261, 19.621], [10.687, -7.165, 19.559], [12.845, -6.052, 19.634], [15.103, -4.962, 19.623], [12.893, -8.68, 19.571], [15.12, -7.651, 19.665], [0.448, -3.615, 21.621], [0.448, -6.212, 21.621], [2.642, -5.099, 21.621], [4.836, -3.986, 21.621], [2.642, -7.697, 21.621], [4.836, -6.583, 21.621], [7.03, -5.47, 21.621], [9.224, -4.357, 21.621], [7.03, -8.068, 21.621], [9.224, -6.954, 21.621], [11.417, -5.841, 21.621], [13.611, -4.728, 21.621], [11.417, -8.439, 21.621], [13.611, -7.326, 21.621], [3.373, -3.862, 23.677], [3.373, -6.46, 23.677], [5.567, -5.346, 23.677], [7.761, -4.233, 23.677], [5.567, -7.944, 23.677], [7.761, -6.831, 23.677], [9.955, -5.718, 23.677], [12.149, -4.604, 23.677], [9.955, -8.315, 23.677], [12.149, -7.202, 23.677], [14.343, -6.089, 23.677], [1.179, -4.975, 23.677], [14.343, -8.686, 23.677], [1.179, -7.573, 23.677]]}, "run_times": ["search of a film's placings with PET-MAD (128 atoms): 142 s on 16 vCPUs (AMD EPYC).", "r²SCAN+rVV10 relaxation of a slab, 5 runs (56 to 128 atoms): 79 to 353 s each on 16 vCPUs (AMD EPYC, Intel Xeon)."]}